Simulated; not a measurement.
{"formula": "Sr2YTaO6", "space_group": "P2_1/c", "property": "point defect", "of": {"defect": "Zr on Y's site"}, "method": {"name": "r²SCAN supercell at one k-point, searched from several starting structures in PBEsol, corrected for its size, and set against HSE06's band edges", "program": "VASP 6.6.1, with our DFT code for the band edges and the permittivity, and pydefect 0.10.1 for the correction", "known_error": "Twenty donors' levels were 0.15 eV from measured ones on average, but the seven deeper than 0.1 eV were 0.4 off and the worst 1.4; formation energies were 0.5 eV off for Schottky and Frenkel pairs, nearly all in halides, and a like calculation of neutral oxygen vacancies was 0.8 eV off."}, "notes": ["Charges from +1 to −3 were calculated, in a supercell of 80 atoms whose images lie 11.6 Å apart. There, at one mean-value k-point, away from Γ, VASP relaxed 16 defect structures with PBEsol, and then, with r²SCAN, the best at each charge that the defect held. A relaxation stops, often at its first step in the second functional, once it is predicted to gain under 4 meV more in the first or 8 meV in the second, and that gain is counted. One that runs out of steps may have up to 50 meV left. The size correction (after Kumagai and Oba) uses a static permittivity of 24 to 29 by axis.", "Where Zr has a partly filled d or f shell, its levels are less sure, since r²SCAN misplaces such a shell.", "The remaining notes are on the crystal's structure and ground state.", "In a wide-gap oxide of Ti, V, Nb, Ta, Mo or W, the gap in r²SCAN is typically 0 to 15% below the measured edge of absorption, by our tests."], "caution": "Some of these results are doubtful; see the notes after them.", "structure": {"cell": {"a": 5.808, "b": 5.883, "c": 10.069, "beta": 125.03}, "sites": [["Sr", "4e", 0.258, 0.0362, 0.7497], ["Y", "2a", 0, 0, 0], ["Ta", "2d", 0.5, 0, 0.5], ["O", "4e", 0.1848, 0.0237, 0.2655], ["O", "4e", 0.2678, 0.6973, 0.041], ["O", "4e", 0.3502, 0.226, 0.0447]], "relaxed_in": "r²SCAN", "starting_structure": "a measured one from the Crystallography Open Database"}, "values": {"host_band_gap_eV": 5.47, "stable_charges": null, "transition_levels": [{"charges": "+1/0", "above_valence_band_eV": null, "below_conduction_band_eV": null}, {"charges": "0/-1", "above_valence_band_eV": null, "below_conduction_band_eV": null}], "formation_energy_with_fermi_level_at_valence_band_top_eV": {"+1": -4.3, "0": null, "-1": 6.15, "-2": 12.27}, "formation_energy_with_fermi_level_in_mid_gap_eV": -1.56, "growth_for_these_energies": {"favours_the_defect": "most", "chemical_potentials_from_elements_at_0_K_eV": {"Zr": -1.98, "Y": -2.74}, "in_equilibrium_with": ["elemental Ta", "solid Sr₅Ta₄O₁₅ from the Materials Project", "solid SrZrO₃ from the Materials Project"]}, "unpaired_electrons": {"+1": 0, "0": 1, "-1": 2}}, "ground_state": {"method": "r²SCAN", "program": "our DFT code", "energy_above_hull_meV_per_atom": 0, "magnetic_order": "none"}, "notes_on_the_results": {"notes": ["Aligned by the mean electrostatic potential, HSE06's valence-band top lies 0.76 eV below r²SCAN's, and its conduction-band bottom 0.29 eV above r²SCAN's, whose gap is 4.42 eV with the supercell's settings. These values leave out spin–orbit coupling, which narrows the ground state's gap by 0.05 eV. Unless it is said below, a deep level stays put while those edges move, so its depth changes by that edge's shift.", "The charges' crossing (+1/−1) lies 5.23 eV above the valence-band top.", "At a charge of +1, it has 6 O at 2.12 Å, where Y had 6 O at 2.24 Å. At a charge of −1, with two unpaired electrons and 63% of the atoms' spin on one Zr and four Ta, it has 6 O at 2.14 Å, where Y had 6 O at 2.24 Å. At a charge of 0 the defect has the localised electron. 28% of its orbital is on one Zr, with 50% in all on four Ta nearby. The Zr's 6 bonds to O, of 2.12 Å, lengthen by 0.02 Å.", "The following capture's numbers are only for information, and aren't settled, since the energy of one of its two charges isn't. At a charge of 0 the defect can capture a hole from the valence-band top, which frees 5.01 eV. The atoms then move, by 1.3 amu^½ Å in mass-weighted distance, and give 0.48 eV to phonons, so the emission peaks at 4.53 eV. Of that relaxation, 0.34 eV is the correction for the cell's size, mostly for the ions' polarisation beyond it. The motion and its forces are only those within the cell. By the forces that set off that motion, the phonons' mean energy is 70 meV, and so the Huang–Rhys factor is 6.8. That makes the band 0.43 eV wide at half its height in the cold, and 0.46 eV at 300 K. The two states' parabolas cross 10.7 eV up, which is the classical barrier to capture without light. Any error in HSE06's gap passes into these energies.", "At a charge of 0 the electron is loosely trapped. In our tests such ones came out up to 1.1 eV deeper than in HSE06, so that charge's energy and levels aren't settled.", "These numbers aren't settled, and are only for information. The charges that came out stable are +1, 0 and −1. With the Fermi level at the valence-band top, the formation energy came out at 0.71 eV at a charge of 0. A localised carrier's energy is from an orbital of the distorted cell without it, and moves with its band edge from r²SCAN to HSE06. Counted from the valence-band top, the runs put the level (+1/0) at 5.01 eV and the level (0/−1) at 5.44 eV.", "With the Fermi level at the valence-band top, the formation energy is 18.55 eV at a charge of −3. By these runs that charge is never stable, and in a larger cell the defect may not keep it.", "O₂ is taken as no richer than at 1000 K and 1 bar, and all else is at 0 K. With the Fermi level less than 4.30 eV above the valence-band top its energy is below zero, so it would form until it had pushed the Fermi level back.", "At a charge of −2, where it isn't stable, the last carriers may be the band's own, which only so small a cell holds near the defect. Each charge's spin was chosen at a k-point that splits degenerate levels, and in PBEsol unless another came close there, so a higher one may be the true one. Only the nearest neighbours are listed, so longer bonds may be left out. In such a compound of Ta, HSE06's gap may be too wide as well as too narrow, and the levels' depths err with it. The edges' error also passes into the formation energies of charged states, and of those with a shallow or localised carrier."]}, "run_times": {"this_property": ["Our DFT code, r²SCAN single point (20 atoms, 36 k-points): 21 s on 4 vCPUs (Intel Xeon).", "Our DFT code, HSE06 single point with band energies (20 atoms, 24 k-points, bands at 4 k-points): 85 s on 16 vCPUs (AMD EPYC).", "Our DFT code, r²SCAN single point with band energies (20 atoms, 64 k-points, bands at 4 k-points): 37 s on 4 vCPUs (Intel Xeon).", "Our DFT code, r²SCAN DFPT Γ-point phonons, permittivity and Born charges with their ground state (20 atoms, 36 k-points, further k-points of its own for the field's response): 33 s on 16 vCPUs (AMD EPYC).", "pydefect, finite-size charge corrections, 24 runs: 2 to 3 s each on 4 vCPUs (AMD EPYC), summing to 51 s.", "Its runs, timed or not, include those on the perfect crystal, and any on an element, but not those behind its hull of competing phases."]}}